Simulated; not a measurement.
{"formula": "Fr2AuCl5", "space_group": "I4mm", "property": "spin–orbit splittings at the band edges", "method": {"name": "r²SCAN with spin–orbit coupling", "program": "dft", "known_error": "In our tests on 11 semiconductors with no atom heavier than tellurium, r²SCAN's split-off energies were typically 5% under the measured ones (in Carrier and Wei, arXiv:cond-mat/0403409), while its gaps are usually too narrow, and its spin splittings have had only one test against measurement (Sakano et al., arXiv:1205.3005)."}, "notes": ["The bands, and so the gap, were made self-consistent with spin–orbit coupling, with no atom moved.", "Coordinates of k are in the reciprocal axes of the conventional cell.", "The remaining notes are on the crystal's structure and ground state.", "Nearly all the compounds of Fr from which the hull is built are copies of like elements' compounds, so a missing competing phase is likelier than usual."], "caution": "The crystal's structure or ground state is in some doubt; see the notes after the results.", "structure": {"cell": {"a": 7.148, "c": 10.593}, "sites": [["Fr", "4b", 0, 0.5, 0], ["Au", "2a", 0, 0, 0.2412], ["Cl", "2a", 0, 0, 0.9621], ["Cl", "8c", 0.2292, 0.2292, 0.2537]], "relaxed_in": "r²SCAN+rVV10", "starting_structure": "a guess, made by putting other elements into another crystal's structure, with its cell estimated from like compounds, by learned potentials and a fit to DFT's volumes"}, "values": {"r²SCAN_gap_without_the_coupling_eV": 1.01, "r²SCAN_gap_with_the_coupling_eV": 1.03, "valence_top_at": "near k = (0.02, 0, 0)", "conduction_bottom_at": "zone-boundary point k = (0.5, 0.5, 0.5)", "valence_spin_splitting_meV": 1, "valence_spin_splitting_coefficient_α_eV_Å": "under 0.05", "conduction_spin_splitting_meV": 0}, "ground_state": {"method": "r²SCAN+rVV10", "program": "dft", "energy_above_hull_meV_per_atom": 23, "magnetic_order": "none"}, "notes_on_the_results": {"notes": ["Without the coupling, neither edge is a threefold level that lies clear of the other bands, so no split-off energy is given.", "Spins at the valence edge: the band's two branches lie within 1 meV of each other. Near Γ they have no splitting that is linear in k, or one with a coefficient under 0.05 eV Å. The fit gives about 0.022, which is too small to be resolved here.", "Spins at the conduction edge: the band's two branches lie within 1 meV of each other. The edge is a valley away from the k-points at which time reversal makes them meet, so it has no linear coefficient.", "The remaining notes are on the crystal's structure and ground state.", "In our tests on compounds of Rh, Ir, Pd, Pt or Au with oxygen or a halogen, so narrow a gap in r²SCAN+rVV10 was typically 45 to 65% narrower than HSE06's, which may itself be too wide."]}, "run_times": {"this_property": ["r²SCAN single point, 2 runs (8 atoms): 9 s (75 k-points) and 32 s (144 k-points) on 4 vCPUs (Intel Xeon).", "r²SCAN single point with band energies, 3 runs (8 atoms, 75 k-points): from 30 s (bands at 12 k-points) to 47 s (bands at 42 k-points) on 4 vCPUs (Intel Xeon), summing to 2.0 min.", "r²SCAN+SOC single point with band energies (8 atoms, 75 k-points, with a search for the band edges over many further k-points): 2.0 min on 16 vCPUs (Intel Xeon).", "Together these used 43 vCPU-minutes."]}}